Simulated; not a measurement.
{"formula": "C17H18O3S", "space_group": "P-1", "property": "effective masses", "method": {"name": "r²SCAN+rVV10 without spin–orbit coupling or phonons, as the bare bands' conductivity masses, averaged over each edge's carriers at 300 K", "program": "The DFT code and BoltzTraP2 26.3.1"}, "notes": ["A carrier's mass is the harmonic mean over directions.", "The distance to the next band is the least at one k-point, among the states within 0.1 eV of the edge.", "A density-of-states mass gives the effective density of states at 300 K, and can lie under the conductivity mass where a band isn't parabolic.", "Values are capped at 50 mₑ. A heavier mass is only rough, and the interpolation's noise can make it far too light.", "Coordinates of k are in the reciprocal axes of the conventional cell.", "The remaining notes are on the crystal's structure and ground state.", "In a crystal of molecules, the gap in r²SCAN+rVV10 was typically 35 to 45% narrower than by G₀W₀ in our tests."], "values": {"electron_mass_mₑ": 32, "electron_masses_by_direction_mₑ": {"at 7° from a": 16, "at 16° from [01−1]": 50, "at 17° from the normal to the ab plane": "over 50"}, "electron_density_of_states_mass_mₑ": 11, "effective_density_of_conduction_states_at_300_K_per_cm3": 9.6e+20, "conduction_bottom_at": "zone-boundary point k = (0.5, 0, −0.5)", "distance_to_the_next_conduction_band_eV": 0.19, "hole_mass_mₑ": 42, "hole_masses_by_direction_mₑ": {"at 6° from [1−11]": 24, "at 20° from [110]": "over 50", "at 17° from [011]": "over 50"}, "hole_density_of_states_mass_mₑ": 17, "effective_density_of_valence_states_at_300_K_per_cm3": 1.8e+21, "valence_top_at": "near k = (0.25, −0.54, 0.18)", "distance_to_the_next_valence_band_eV": 0.0}, "structure": {"cell": {"a": 9.588, "b": 9.707, "c": 9.861, "alpha": 110.57, "beta": 105.67, "gamma": 112.33}, "sites": [["C", "2i", 0.0144, 0.2279, 0.1166], ["C", "2i", 0.0961, 0.8854, 0.7323], ["C", "2i", 0.1141, 0.4144, 0.8511], ["C", "2i", 0.121, 0.0037, 0.6779], ["C", "2i", 0.1513, 0.7706, 0.6878], ["C", "2i", 0.1933, 0.5251, 0.0197], ["C", "2i", 0.2041, 0.0095, 0.5831], ["C", "2i", 0.2068, 0.4297, 0.7644], ["C", "2i", 0.236, 0.7783, 0.5929], ["C", "2i", 0.2627, 0.8975, 0.5408], ["C", "2i", 0.3086, 0.6644, 0.5583], ["C", "2i", 0.3657, 0.6521, 0.1036], ["C", "2i", 0.3609, 0.1166, 0.2739], ["C", "2i", 0.3785, 0.5589, 0.8498], ["C", "2i", 0.4219, 0.0797, 0.1489], ["C", "2i", 0.4592, 0.6687, 0.0185], ["C", "2i", 0.4804, 0.7414, 0.7034], ["H", "2i", -0.0202, 0.3148, 0.7857], ["H", "2i", 0.0714, 0.1952, 0.0382], ["H", "2i", 0.1025, 0.7821, 0.9538], ["H", "2i", 0.1043, 0.3591, 0.2216], ["H", "2i", 0.0766, 0.0912, 0.7137], ["H", "2i", 0.1224, 0.5118, 0.0878], ["H", "2i", 0.1331, 0.6778, 0.7286], ["H", "2i", 0.1474, 0.3418, 0.6335], ["H", "2i", 0.2261, 0.1044, 0.5444], ["H", "2i", 0.2197, 0.539, 0.5397], ["H", "2i", 0.247, 0.1229, 0.244], ["H", "2i", 0.3284, 0.9007, 0.4672], ["H", "2i", 0.3495, 0.0618, 0.0321], ["H", "2i", 0.3839, 0.0711, 0.3586], ["H", "2i", 0.4202, 0.6184, 0.4227], ["H", "2i", 0.4274, 0.7355, 0.2354], ["H", "2i", 0.4053, 0.2362, 0.9163], ["H", "2i", 0.4825, 0.0053, 0.1434], ["O", "2i", 0.0218, 0.896, 0.8316], ["O", "2i", 0.3263, 0.639, 0.4153], ["O", "2i", 0.4163, 0.4185, 0.5896], ["S", "2i", 0.492, 0.4135, 0.2507]], "relaxed_in": "r²SCAN+rVV10", "starting_structure": "a measured one from the Crystallography Open Database"}, "ground_state": {"method": "r²SCAN+rVV10", "program": "dft", "energy_above_hull_meV_per_atom": 217, "magnetic_order": "none"}, "notes_on_the_results": {"notes": ["Electrons, whose edge lies at the zone-boundary point k = (0.5, 0, −0.5): 15.9 mₑ at 7° from a, 49.8 at 16° from [01−1] and 98 at 17° from the normal to the ab plane, with a harmonic mean of 32.1. Their density-of-states mass, with all bands and valleys, is 11.4 mₑ. At the edge's own wavevector, the next band lies 0.32 eV higher. Among the states within 0.1 eV of the edge, that vertical distance falls to about 0.19 eV.", "The valence band comes within 0.02 eV of its top at the zone-boundary point k = (0.5, 0, −0.5) too.", "Holes, whose edge lies at a point near k = (0.25, −0.54, 0.18): 24.3 mₑ at 6° from [1−11], 55 at 20° from [110] and 78 at 17° from [011], with a harmonic mean of 41.6. Their band comes within 0.02 eV of that edge at the zone-boundary point k = (0.5, 0, −0.5), where the gap counts as direct. Their density-of-states mass, with all bands and valleys, is 17.0 mₑ. At the edge's own wavevector, the next band lies 0.05 eV lower. Among the states within 0.1 eV of the edge, that vertical distance falls to zero.", "The interpolation failed our checks on a uniform k-mesh of 96 points, so these masses are from one of 216, with any finer points near the band edges.", "The remaining notes are on the crystal's structure and ground state.", "Its volume ends 6% smaller than in the measured structure from which it began. The calculation leaves out thermal and zero-point expansion."], "on_the_method": {"known_error": "We have no test on crystals of molecules or on bands as narrow as its electrons' and holes', whose masses depend strongly on the functional, and whose real carriers often hop as small polarons."}}, "run_times": {"this_property": ["r²SCAN+rVV10 single point with band energies, 11 runs (78 atoms, 3×3×3 k-mesh): from 9 s (bands at 1 k-point) to 1.8 min (bands at 320 k-points) on 16 vCPUs (AMD EPYC), summing to 9.6 min.", "BoltzTraP2, band interpolation and Boltzmann transport, 2 runs (78 atoms, 8 bands): 3 s (116 irreducible k-points) and 12 s (798 irreducible k-points) on 4 vCPUs (AMD EPYC).", "Together these used 2.6 vCPU-hours."]}}